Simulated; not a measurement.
{"formula": "CeN", "space_group": "Fm-3m", "property": "relaxed structure and ground state", "method": {"name": "B3LYP", "program": "dft", "in_general": "The crystal is relaxed with density functional theory in a plane-wave PAW code, using B3LYP, a hybrid functional that was fitted to molecules, with a fifth of exact exchange, with spin. DFT starts from a learned potential's guess (PET-MAD or PET-OMat) where that lies near the starting structure, and from the starting structure too where the guess goes far. A few collinear magnetic orders are tried wherever a moment survives, and the relaxation keeps the starting symmetry unless such an order lowers it. All this is at 0 K, for perfectly ordered crystals, without zero-point energy, spin–orbit coupling, a Hubbard U or long-range dispersion forces. Here r²SCAN relaxes each crystal first and searches its magnetic orders. B3LYP then relaxes it again on a coarser k-mesh, and its energy is corrected to the usual mesh by the change that r²SCAN shows between the two. In HSE06, where we tested it, that leaves an error of about 2 meV per atom in an insulator, and up to 20 in a metal. Where both functionals give a crystal no moments and a gap of over 0.15 eV, and r²SCAN shows that the coarser mesh displaces its structure, that is corrected in the same way.", "caveats": ["Elemental Ce has several states of the f electrons in B3LYP, and we haven't checked that the lowest is found. So a formation energy is less sure than usual."]}, "notes": ["Ce's 4f electrons are in the valence. Functionals often place such levels poorly, and we haven't tested B3LYP on them.", "Elemental Ce has several states of the f electrons in B3LYP, and we haven't checked that the lowest is found. So a formation energy is less sure than usual."], "caution": "Some of these results are doubtful; see the notes after them.", "values": {"volume_Å3_per_atom": 18.05, "density_g_per_cm3": 7.09, "formation_energy_eV_per_atom": -1.574, "band_gap_eV": 0.66, "least_direct_gap_eV": 0.67, "magnetic_order": "antiferromagnetic", "net_spin_moment_μB_per_formula_unit": 0.0, "largest_atomic_spin_moment_μB": 0.93}, "structure": {"cell": {"a": 5.247}, "sites": [["Ce", "4a", 0, 0, 0], ["N", "4b", 0.5, 0.5, 0.5]], "relaxed_in": "B3LYP", "starting_structure": "a measured one from the Crystallography Open Database", "before_relaxation": {"space_group": "Fm-3m", "cell": {"a": 5.011}, "sites": [["Ce", "4a", 0, 0, 0], ["N", "4b", 0.5, 0.5, 0.5]]}}, "measured": ["Measured at an unlisted temperature: a = 5.011 Å (Wyckoff, Crystal Structures, volume 1, 1963; COD 9008612). The relaxed volume is 14.8% larger."], "notes_on_the_results": {"notes": ["Relaxed CeN: space group Fm-3m, 2 atoms in the primitive cell, 18.05 Å³ per atom, 7.09 g/cm³", "Neighbours: Ce has 6 N at 2.62 Å and 12 Ce at 3.71 Å [CeN₆ octahedron]. N has 6 Ce at 2.62 Å.", "Formation energy: −1.574 eV per atom, from double hcp Ce (space group P6_3/mmc, ferromagnetic in the lowest state that our search found in B3LYP; B3LYP puts this form 18 meV per atom lower than fcc Ce) and N₂ molecules.", "Magnetism: antiferromagnetic, with no net moment. Spins are opposed in 1/4 of the Ce–Ce pairs at 3.71 Å and in half at 5.25 Å. The spins form (111) layers 3.0 Å apart, two up and two down. The pairs that N bridges at over 140° are Ce–N–Ce at 5.25 Å (180°), half opposed. The moments within atomic spheres, whose radii are about 0.4 of each atom's shortest bond and so grow with it, are Ce ±0.93; N ±0.03 and 0.00 μB. r²SCAN searched the magnetic orders from seven collinear starts, and its best with opposed spins was then relaxed in B3LYP, as were parallel spins. In B3LYP it lies 0.8 meV per Ce below them, which is too little to rank them. r²SCAN ranked the orders without a gap, which changes the couplings, so an order that wasn't tried in B3LYP may lie lower. In r²SCAN itself, the best order with opposed spins lies 2.7 meV per Ce above parallel spins.", "B3LYP began from r²SCAN's result, and ran on a coarser k-mesh. r²SCAN makes this crystal a metal, unlike B3LYP, so it can't correct the energy for that mesh, which may leave it off by a few meV per atom.", "r²SCAN had relaxed the crystal to 16.39 Å³ per atom.", "Band gap (B3LYP): 0.66 eV, indirect. The least direct gap is 0.67 eV. That is in the zone of the magnetic cell, which is 4 times as large as the crystal's primitive cell and folds its bands. On this structure r²SCAN has no gap."]}, "run_times": {"this_calculation": ["r²SCAN single point, 12 runs: from 2 s (2 atoms, 12×12×12 k-mesh, light settings) to 64 s (8 atoms, 432 k-points, spin-polarised, light settings) on 4 vCPUs, summing to 3.6 min.", "r²SCAN single point, 3 runs (8 atoms, spin-polarised): from 9 s (675 k-points) to 49 s (2,000 k-points) on 16 vCPUs (AMD EPYC), summing to 69 s.", "r²SCAN relaxation, 3 runs (2 atoms, spin-polarised): from 25 s (19×19×19 k-mesh, 4 steps) to 42 s (14×14×14 k-mesh, 5 steps) on 4 vCPUs, summing to 98 s.", "r²SCAN relaxation (4 atoms, 4,000 k-points, spin-polarised, 5 steps): 89 s on 16 vCPUs (Intel Xeon).", "r²SCAN+U single point, 17 runs: from 1 s (2 atoms, 7×7×7 k-mesh, light settings) to 40 s (8 atoms, 432 k-points, spin-polarised) on 4 vCPUs, summing to 2.3 min.", "r²SCAN+U search for the lowest filling of the orbitals, 2 runs (spin-polarised, light settings): 2 s (2 atoms, 4×4×4 k-mesh) and 4 s (8 atoms, 16 k-points) on 4 vCPUs (AMD EPYC).", "B3LYP single point, 6 runs (spin-polarised): from 86 s (8 atoms, 121 k-points) to 17 min (8 atoms, 432 k-points) on 16 vCPUs, summing to 30 min.", "PBEsol+U single point, 6 runs (spin-polarised): from 2 s (2 atoms, 4×4×4 k-mesh) to 19 s (8 atoms, 16 k-points) on 4 vCPUs, summing to 46 s.", "PBEsol+U search for the lowest filling of the orbitals, 2 runs (spin-polarised, light settings): 8 s (2 atoms, 4×4×4 k-mesh) and 19 s (8 atoms, 16 k-points) on 4 vCPUs (AMD EPYC).", "B3LYP relaxation, 2 runs (spin-polarised): 7.2 min (2 atoms, 12×12×12 k-mesh, 5 steps) and 22 min (8 atoms, 432 k-points, 6 steps) on 16 vCPUs.", "r²SCAN single point with band energies (8 atoms, 675 k-points, bands at 165 k-points, spin-polarised): 12 s on 16 vCPUs (AMD EPYC).", "B3LYP single point with band energies, 3 runs (8 atoms, 121 k-points, spin-polarised): from 4.3 min (bands at 6 k-points) to 5.4 min (bands at 5 k-points) on 16 vCPUs (AMD EPYC), summing to 14 min.", "Together these used 21 vCPU-hours."]}}